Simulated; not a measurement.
{"formula": "Rb2Cr2O7", "space_group": "C2/c", "property": "lattice thermal conductivity", "of": {"temperature_K": 600}, "method": {"name": "the phonons' Boltzmann equation with three-phonon, four-phonon and isotope scattering, and wave-like tunnelling between branches, on forces from r²SCAN", "program": "The DFT code, phono3py 4.13 and FourPhonon 1.3, with our own scripts for the force constants", "known_error": "In our tests near 300 K, some in PBEsol, crystals that were too anharmonic for this method or had imaginary modes came out at 0.3 to 4 times the measured value."}, "notes": ["An element's sites are numbered in the order in which the structure lists them.", "Wavevectors q are in the reciprocal axes of the conventional cell.", "The remaining notes are on the crystal's structure and ground state.", "In a chromate or an alkali metal's vanadate, the gap in r²SCAN can be too wide, as four were by 15 to 23% in our tests."], "caution": "Some of these results are doubtful; see the notes after them.", "values": {"conductivity_W_per_m_K": null}, "structure": {"cell": {"a": 13.326, "b": 7.605, "c": 7.712, "beta": 91.57}, "sites": [["Rb", "8f", 0.1461, 0.1453, 0.3516], ["Cr", "8f", 0.101, 0.3289, 0.859], ["O", "4e", 0, 0.5632, 0.25], ["O", "8f", 0.0585, 0.2016, 0.0073], ["O", "8f", 0.1583, 0.2093, 0.7203], ["O", "8f", 0.1763, 0.4737, 0.9397]], "relaxed_in": "r²SCAN", "starting_structure": "a measured one from the Crystallography Open Database"}, "ground_state": {"method": "r²SCAN", "program": "dft", "energy_above_hull_meV_per_atom": 0, "magnetic_order": "none"}, "notes_on_the_results": {"notes": ["The conductivity isn't settled, since at 600 K the calculated widths of its phonons are on average 47.1% of their frequencies, counting none as over 100%, and we trust this perturbation theory only up to 8%. Without four-phonon scattering, whose calculated rates are unsure once they are so high, the mean width would be 10.1%. The fitted force constants give no imaginary phonon.", "The solution itself came to 0.67 W/(m K), as a mean over directions. That and the figures below may be far off, and count as no values. In our tests, crystals that were too anharmonic mostly came out at 0.4 to 0.9 times their measured conductivities, but CuI at 4 times. The force constants were fitted to the forces in 70 randomly displaced supercells, with Born charges found by perturbation theory with r²SCAN.", "By direction, the solution came to 0.63 W/(m K) along a, 0.67 along b and 0.69 along c, and its principal values are 0.59, 0.67 and 0.73. The lowest lies 31° from the normal to b and c.", "The heat capacity is 2.11 MJ/(m³ K). In displacements as large as classical thermal motion's, the cubic forces are 22% of the harmonic ones. The strongest bonds set that figure, which says little of a loosely held atom. Over all the modes, most of which carry little heat, the phonons' widths are on average 47.1% of their frequencies, and would be 10.1% without four-phonon scattering. Four-phonon collisions make 72% of the scattering of those that carry the heat.", "Half of the heat is carried by phonons below 43 cm⁻¹, and nine tenths below 809, in a spectrum that reaches 1037 and whose widest gap runs from 599 to 777. Half is carried by free paths of over 0.38 nm, in modes that hold 1.2% of the heat capacity. Half is carried by phonons that are faster than 1.6 km/s, and half by those that live longer than 0.22 ps. These medians follow whichever modes still carry the heat, so more scattering can raise them.", "By frequency, in steps of 100 cm⁻¹ from zero, the shares of the heat are 67, 3, 1, 3, 2, 1, 0, 9 and 13%, with 2% above 900. By branch, counted from the lowest at each wavevector, the first 6 carry 15, 18, 7, 10, 4 and 2%, and the other 60 together 44%.", "These are the 8 modes with the largest shares of the heat on this mesh of 294 wavevectors, each with its number of equivalent wavevectors, its frequency, speed and lifetime, and their joint share: branch 4 at q = (1/3, 0, 0), ×2, 30 cm⁻¹, 3.5 km/s, 0.80 ps, 3.7%; branch 54 at q = (1/3, 0, 0), ×2, 825 cm⁻¹, 6.5 km/s, 0.42 ps, 2.4%; branch 2 at q = (0, 0, 1/7), ×2, 10 cm⁻¹, 2.1 km/s, 1.9 ps, 2.1%; branch 3 at q = (0, 1/7, 0), ×2, 20 cm⁻¹, 3.1 km/s, 0.78 ps, 2.0%; branch 2 at q = (0, 1/7, 1/7), ×4, 19 cm⁻¹, 2.2 km/s, 0.87 ps, 2.0%; branch 2 at q = (0, 1/7, 0), ×2, 10 cm⁻¹, 1.5 km/s, 3.0 ps, 1.8%; branch 54 at q = (1/3, 1/7, 1/7), ×4, 822 cm⁻¹, 4.3 km/s, 0.35 ps, 1.7%; branch 54 at q = (1/3, 1/7, 0), ×4, 809 cm⁻¹, 5.9 km/s, 0.17 ps, 1.6%. The modes nearest Γ also stand for the longer waves that the mesh misses, so their shares, and those of the lowest frequencies, depend on the mesh. The four-phonon rates are sampled at random, so the lifetime and share of a mode that is scattered mostly that way can be far off.", "It would be 27% higher without four-phonon scattering, the same with one isotope of each element, and the same by relaxation times, which treat every collision as resisting the flow. Tunnelling between modes gives 93% of it, or 0.62 W/(m K), which is left out of the shares of the heat above. In grains of 100 nm, whose walls scatter every phonon, it is 0.66 W/(m K), or 99% as much. That includes 0.62 W/(m K) of tunnelling, which was calculated again with the walls' scattering added to the modes' widths. Of the heat in those grains, tunnelling aside, half is carried below 43 cm⁻¹ and nine tenths below 809, and the lowest three branches carry 39%. With tunnelling, the conductivity within such a grain is 0.63 W/(m K) along a, 0.67 along b and 0.69 along c. Tunnelling isn't calculated again for the mean values without four-phonon scattering and with one isotope of each element, but is held at 0.62 W/(m K).", "By the fitted force constants, the lowest optical mode at Γ is 24 cm⁻¹, with 51% of its kinetic energy on Rb, 31% on O (19% on O4) and 18% on Cr; and the lowest mode of the waves that double the cell, at the zone-boundary point q = (1, 0, 0), is 20 cm⁻¹, moving the atoms mostly along b, with 53% of its kinetic energy on Rb, 29% on O (16% on O4) and 18% on Cr. Under 40 cm⁻¹ the fit can be off by tens of cm⁻¹, and can hide a weak instability. A mode can be low because its atoms are heavy, so these shares needn't show which atom is held most loosely.", "At 600 K its phonons are strongly damped. Heat then also shifts their frequencies, which is left out, and can change the value by a third or more. The widths and the four-phonon share may be too high, and the conductivity too low, since the crystal has stiff bonds, with phonons up to 1037 cm⁻¹, and where such bonds swing, as in a molecular ion, this method can overstate four-phonon scattering.", "A separate calculation of its harmonic spectrum, by frozen waves, found no imaginary mode at its own wavevectors."]}, "run_times": {"this_property": ["Drawing of randomly displaced supercells: 2 s on 4 vCPUs (AMD EPYC).", "r²SCAN single point, 70 runs: from 6 s (88 atoms, 2 k-points) to 31 s (88 atoms, 4 k-points) on 16 vCPUs, summing to 17 min.", "r²SCAN single point, 4 runs (66 atoms, 2 k-points): 18 to 20 s each on 4 vCPUs (AMD EPYC), summing to 75 s.", "r²SCAN DFPT permittivity and Born charges with their ground state (22 atoms, 3×3×3 k-mesh, further k-points of its own for the field's response): 15 s on 16 vCPUs (AMD EPYC).", "phono3py and FourPhonon, phonon Boltzmann transport with three-phonon scattering and randomly sampled four-phonon processes, after a fit of force constants to given forces (22 atoms, 294 three-phonon q-points): 6.6 min on 16 vCPUs (AMD EPYC).", "Together these used 6.5 vCPU-hours."]}}